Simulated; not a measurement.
{"formula": "Ni2CuZn3", "space_group": "P4/mmm", "property": "surface energy and work function", "of": {"face": "(1 0 0)", "terminations": ["Ni2Cu, with 3 Zn at 1.34 Å beneath it as cut", "3 Zn, with Ni2Cu at 1.34 Å beneath it as cut"]}, "method": {"name": "r²SCAN on a slab", "program": "dft", "known_error": "In our r²SCAN tests, work functions were 0.2 eV too low on average and up to 0.7 (37 faces of 16 crystals), and five elements' mean surface energies within 21% of measurement; compounds' are untested."}, "notes": ["The slab has no spin, so any moment that Ni would take up at the face is left out.", "The surface stress is rough: in our test on one face of a metal, it went from 0.8 to 1.9 N/m with the mesh and the thickness.", "The slab's two sides differ, so its energy and stress are their means, and any pair of numbers is in the order of the terminations.", "The slab is bare and stoichiometric. A learned potential (PET-OMat) chose its cut and starting positions, from which r²SCAN relaxed it, with its middle held. A reconstruction may have been missed, and no other thickness was tried."], "structure": {"cell": {"a": 2.689, "c": 9.846}, "sites": [["Ni", "2g", 0, 0, 0.3377], ["Cu", "1a", 0, 0, 0], ["Zn", "1d", 0.5, 0.5, 0.5], ["Zn", "2h", 0.5, 0.5, 0.1757]], "relaxed_in": "r²SCAN", "starting_structure": "a calculated one from the Alexandria database", "slab": {"atoms": 30, "thickness_A": 13.4, "surface_cell": {"a": 2.69, "b": 9.85, "gamma": 90.0}}}, "values": {"mean_surface_energy_J_per_m2": 1.92, "work_function_eV": [4.38, 3.64], "mean_tensile_surface_stress_averaged_over_directions_N_per_m": 1.2, "outer_atoms_move_out_from_slab_middle_A": [{"Ni": -0.17, "Cu": -0.11}, {"Zn": -0.06}]}, "ground_state": {"method": "r²SCAN", "program": "dft", "energy_above_hull_meV_per_atom": 3, "magnetic_order": "none"}, "notes_on_the_results": {"notes": ["The cut breaks 30.2 Ni–Zn (2.48 Å), 15.1 Cu–Zn (2.57 Å), 11.3 Zn–Zn (2.69 Å), 7.6 Ni–Ni (2.69 Å) and 3.8 Cu–Cu (2.69 Å) bonds per nm², for the two new faces together.", "Another cut of this face gives 1.82 J/m².", "Another cut of this face gives 1.89 J/m²."]}, "run_times": {"this_property": ["The learned potential PET-OMat, first guess at the structure, which DFT may not use (6 atoms): 7 s on 4 vCPUs (AMD EPYC).", "The learned potential PET-OMat, screening and relaxations of candidate slabs, 3 runs (at most 112 atoms): from 35 s (1 face) to 3.0 min (14 faces) on 16 vCPUs, summing to 5.3 min.", "r²SCAN relaxation in a fixed cell, 5 runs (cell with vacuum): from 29 s (12 atoms, 196 k-points, 4 steps) to 2.5 min (60 atoms, 28 k-points, 5 steps) on 16 vCPUs (Intel Xeon), summing to 7.2 min.", "r²SCAN single point, 4 runs: from 28 s (6 atoms, 3,087 k-points) to 1.8 min (6 atoms, 3,150 k-points) on 4 vCPUs (Intel Xeon), summing to 5.0 min.", "r²SCAN single point, 5 runs: from 30 s (12 atoms, 1,575 k-points) to 1.8 min (60 atoms, 63 k-points, cell with vacuum) on 16 vCPUs (Intel Xeon), summing to 6.2 min.", "Together these used 5.3 vCPU-hours.", "These runs were for 5 cuts of its faces together."]}}